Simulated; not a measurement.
{"layers_of": "chd", "formula": "C6H8", "series": "Only the coverage changes.", "abbreviations": {"chd": "1,3-cyclohexadiene, C6H8"}, "face": "CsCl-type RuSi(110)", "about": "Part of a network of reactions for the thermal atomic layer deposition of RuSi on itself. The slab was cut from the crystal at rev-vdW-DF2's lattice (a = 2.931 Å), and is 6.3 Å thick, with its lowest 50% of atoms held and Ru and Si outermost. In rev-vdW-DF2 it had the lowest surface energy of 8 endings of 5 low-index faces that aren't polar, each in its smallest cell, at chemical potentials midway between those of the film's equilibria with its two neighbouring solids. In rev-vdW-DF2's tests of this slab with Cl, CO and an adatom, a finer k-mesh than the energies' moved an energy of adsorption by up to 0.03 eV (1.5%), a wider cell (where the site was the same) by 0.02 eV (1.1%), and more held layers by 0.04 eV (2.2%), where the percentages are of those energies' mean size. The film is taken to be this form of the crystal, though it may grow in another, or be amorphous.", "method": "Plane-wave PAW DFT in our DFT code. rev-vdW-DF2 made the structures and vibrations, from starts that learned potentials proposed, and r²SCAN+rVV10, optB88-vdW and RPBE are single points on those structures. optB88-vdW is close kin to rev-vdW-DF2, so their agreement shows little. RPBE has no dispersion, so it binds large fragments too weakly, to the slab and to each other. A star marks what is adsorbed. Energies are electronic, with no zero-point energy unless they say so. PET-MAD ran with D3 dispersion. The slab is Ru56Si56, with its lowest 56 atoms held, in a cell of 1.70 nm² by 25 Å, with a dipole correction. Its k-mesh is 2×2 shifted for structures and 3×3 for energies, which are extrapolated from a Gaussian smearing of 0.2 eV. Each energy had a search for lower electronic states. rev-vdW-DF2's also tested for a magnet, and the other methods have spin only where it found one. Each layer is the lowest that was found with every copy whole and touching the slab, and with no atom of the slab over about 1.8 Å from its site. It has to repeat with the cell, so an order that doesn't fit is missed. Copies may not come within bonding distance, of about 1.25 single bonds, except by metal, Si or B atoms, or as bare P. Nothing here tests a layer against breaking up, or against a compound of the film. The cell holds only a few copies, and some counts can't pack evenly in it. So where the binding jumps, and by how much, depends on the cell as well as on the ligand. ", "known_errors": ["Against 9 binding energies of H, O and small molecules on Ru, Rh and Ir, derived from measurements, the mean absolute error was 0.33 eV (29% of the mean size) in rev-vdW-DF2, 0.49 (43%) in r²SCAN+rVV10, 0.33 (29%) in optB88-vdW and 0.29 (25%) in RPBE. In rev-vdW-DF2, all of them were too strong. RPBE's error is mostly that of NH₃ and two alkanes, which it binds too weakly or not at all. In rev-vdW-DF2, 7 differences between them of over 0.2 eV (0.61 on average) were 25% off, and 100% had the right sign. So rev-vdW-DF2 missed our pass mark (0.2 eV and 25%, with differences under 50% off and 85% right in sign). Trends between faces are barely tested. No measured case had a halogen, a precursor or a large ligand, or was on Mo or a compound.", "Against the 7 densest layers seen in vacuum on Ru and Rh, the mean absolute error was 0.10 of a layer (17% of the mean size) in rev-vdW-DF2, 0.14 (23%) in r²SCAN+rVV10, 0.10 (17%) in optB88-vdW and 0.08 (14%) in RPBE. Ours end where one more molecule binds by under 30 kT, partly at assumed temperatures, and Cl's and Br's were 56% and 31% too dense in rev-vdW-DF2, though slow sticking may limit the measured ones. Against 2 measured falls of binding with coverage on Ru, the mean absolute error was 0.18 eV (41% of the mean size) in rev-vdW-DF2, 0.15 (34%) in r²SCAN+rVV10, 0.18 (40%) in optB88-vdW and 0.07 (16%) in RPBE. So rev-vdW-DF2 met our pass mark (20% in the layers, and 0.2 eV and 50% in the falls). No measured case was of a large ligand, or on Mo or a compound.", "For 42 random fragments and faces, a search twice as long from another seed differed by 0.010 eV a copy on average over 216 counts (4% of their mean change with coverage), and 0.24 at worst, where no atom of the slab had moved by over 0.8 Å. Where one had, it was 0.037 eV a copy on average over 69 counts (11% of their mean change with coverage), and 0.23 at worst.", "In 54 random cases with no spin in the narrower cells, VASP's r²SCAN+rVV10 gave the changes in a copy's mean energy with coverage within 0.011 eV of this program's on average (2.4% of their mean size), and 0.05 eV at worst."], "search": "At each count the learned potential PET-MAD began 64 to 96 relaxations, of ordered and random arrangements and of changes to the lowest. Another learned potential also ranked the lowest, with short anneals. DFT relaxed up to 4 of each count, and a lower one may exist.", "reaction": "chd(g) → chd*", "how_to_read": "A further copy's energy is the mean for those added since the row before. Structures have z from the clean slab's highest atom, and leave out H. Distances between copies leave out H.", "clean_face_in_rev-vdW-DF2": {"sides_Å": [[14.36, 0.0], [-4.79, 11.84]], "repeats_of_its_smallest_cell": 14, "work_function_eV": 5.13, "highest_atoms_Å": "Si 8.38 8.46 -2.10; Si 10.77 5.08 -2.10; Si 13.16 1.69 -2.10; Si 5.98 6.77 -2.10; Si 8.38 3.39 -2.10; Si 10.77 0.00 -2.10; Si 1.20 8.46 -2.10; Si 3.59 5.08 -2.10; Si 5.98 1.69 -2.10; Si 3.59 10.15 -2.10; Si -1.20 6.77 -2.10; Si 1.20 3.39 -2.10; Si 3.59 0.00 -2.10; Si -3.59 10.15 -2.10; Ru 5.98 9.30 -2.20; Ru 8.37 5.92 -2.20; Ru 10.77 2.54 -2.20; Ru 3.59 7.61 -2.20; Ru 5.98 4.23 -2.20; Ru 8.38 0.85 -2.20; Ru -1.20 9.31 -2.20; Ru 1.20 5.92 -2.20; Ru 3.59 2.54 -2.20; Ru 1.20 11.00 -2.20; Ru 10.77 7.61 -2.20; Ru -1.20 4.23 -2.20; Ru 1.19 0.84 -2.20; Ru 8.37 11.00 -2.20; Si 7.18 10.15 0.00; Si 9.57 6.77 0.00; Si 11.97 3.39 0.00; Si 4.79 8.46 0.00; Si 7.18 5.08 0.00; Si 9.57 1.69 0.00; Si 0.00 10.15 0.00; Si 2.39 6.77 0.00; Si 4.79 3.38 0.00; Si 7.18 0.00 0.00; Si -2.39 8.46 0.00; Si 0.00 5.08 0.00; Si 2.39 1.69 0.00; Si 0.00 0.00 0.00; Ru 7.18 7.62 -0.16; Ru 9.57 4.23 -0.16; Ru 11.97 0.85 -0.16; Ru 4.79 5.92 -0.16; Ru 7.18 2.54 -0.16; Ru 4.79 11.00 -0.16; Ru 0.00 7.62 -0.16; Ru 2.40 4.23 -0.17; Ru 4.79 0.85 -0.16; Ru 2.40 9.31 -0.16; Ru -2.39 5.92 -0.16; Ru 0.00 2.54 -0.17; Ru -2.39 11.00 -0.16; Ru 9.57 9.31 -0.16"}, "layers": [{"copies": 1, "per_nm²": 0.6, "each_further_copy_eV": {"rev-vdW-DF2": -1.52, "r²SCAN+rVV10": -1.63, "optB88-vdW": -1.41, "RPBE": -0.03, "range": "1.60 eV, 139% of their mean size (0.22 eV without RPBE)", "signs": "too near zero to tell"}, "in_rev-vdW-DF2": {"copies_by_their_bonds": {"C to 1 Ru (×4)": 1}, "bonds_to_the_slab_Å": {"C–Ru": "2.30 to 2.33"}, "mean_bader_charge_e": -0.17, "work_function_eV": 4.54, "largest_move_of_a_slab_atom_Å": 0.21, "structure_Å": "C 10.53 -0.95 2.14; C 11.74 -0.10 2.13; C 11.63 1.29 2.31; C 10.37 1.91 2.87; C 9.10 1.02 2.87; C 9.26 -0.38 2.31"}}, {"copies": 2, "per_nm²": 1.2, "each_further_copy_eV": {"rev-vdW-DF2": -1.41, "r²SCAN+rVV10": -1.48, "optB88-vdW": -1.32, "RPBE": 0.13, "range": "1.61 eV, 148% of their mean size (0.16 eV without RPBE)", "signs": "differ, but only by RPBE's"}, "mean_of_all_copies_eV": {"rev-vdW-DF2": -1.47, "r²SCAN+rVV10": -1.56, "optB88-vdW": -1.36, "RPBE": 0.05}, "in_rev-vdW-DF2": {"copies_by_their_bonds": {"C to 1 Ru (×4)": 2}, "bonds_to_the_slab_Å": {"C–Ru": "2.30 to 2.33"}, "to_the_nearest_other_copy_Å": "4.69", "mean_bader_charge_e": -0.23, "work_function_eV": 4.12, "largest_move_of_a_slab_atom_Å": 0.23, "structure_Å": "C -3.34 11.11 2.14; C -4.54 10.25 2.15; C -4.42 8.86 2.32; C -3.14 8.25 2.88; C -1.88 9.16 2.88; C -2.05 10.55 2.31; C 3.84 11.11 2.14; C 2.64 10.25 2.15; C 2.76 8.86 2.32; C 4.04 8.25 2.88; C 5.30 9.16 2.88; C 5.12 10.55 2.31"}}, {"copies": 3, "per_nm²": 1.8, "each_further_copy_eV": {"rev-vdW-DF2": -1.04, "r²SCAN+rVV10": -1.11, "optB88-vdW": -0.93, "RPBE": 0.63, "range": "1.74 eV, 188% of their mean size (0.18 eV without RPBE)", "signs": "differ, but only by RPBE's"}, "mean_of_all_copies_eV": {"rev-vdW-DF2": -1.32, "r²SCAN+rVV10": -1.41, "optB88-vdW": -1.22, "RPBE": 0.24}, "in_rev-vdW-DF2": {"copies_by_their_bonds": {"C to 1 Ru (×4)": 3}, "bonds_to_the_slab_Å": {"C–Ru": "2.26 to 2.36"}, "to_the_nearest_other_copy_Å": "3.61 to 4.10", "mean_bader_charge_e": -0.27, "work_function_eV": 3.76, "largest_move_of_a_slab_atom_Å": 0.25, "structure_Å": "C 10.51 -0.76 2.17; C 11.73 0.07 2.16; C 11.63 1.47 2.30; C 10.37 2.10 2.85; C 9.08 1.24 2.81; C 9.23 -0.18 2.32; C 6.24 7.51 2.16; C 5.01 6.69 2.15; C 5.10 5.29 2.29; C 6.36 4.64 2.83; C 7.65 5.51 2.83; C 7.51 6.93 2.32; C -0.97 12.78 2.15; C -2.18 11.92 2.14; C -2.06 10.53 2.31; C -0.80 9.92 2.89; C 0.47 10.81 2.87; C 0.31 12.21 2.32"}}, {"copies": 4, "per_nm²": 2.4, "each_further_copy_eV": {"rev-vdW-DF2": -0.78, "r²SCAN+rVV10": -0.74, "optB88-vdW": -0.82, "RPBE": 0.92, "range": "1.74 eV, 213% of their mean size (0.08 eV without RPBE)", "signs": "differ, but only by RPBE's"}, "mean_of_all_copies_eV": {"rev-vdW-DF2": -1.19, "r²SCAN+rVV10": -1.24, "optB88-vdW": -1.12, "RPBE": 0.41}, "in_rev-vdW-DF2": {"copies_by_their_bonds": {"C to 1 Ru (×4)": 3, "C to 1 Ru (×3); C to 1 Si": 1}, "bonds_to_the_slab_Å": {"C–Ru": "2.24 to 2.40", "C–Si": "1.95"}, "to_the_nearest_other_copy_Å": "3.59 to 3.60", "mean_bader_charge_e": -0.43, "work_function_eV": 3.6, "largest_move_of_a_slab_atom_Å": 0.56, "structure_Å": "C 10.43 -0.78 2.16; C 11.67 0.02 2.17; C 11.61 1.42 2.32; C 10.35 2.10 2.82; C 9.05 1.25 2.83; C 9.17 -0.17 2.31; C 6.28 7.52 2.17; C 5.05 6.72 2.16; C 5.12 5.32 2.30; C 6.37 4.65 2.84; C 7.67 5.49 2.82; C 7.55 6.92 2.31; C -0.98 7.66 2.13; C -2.17 6.78 2.14; C -2.03 5.39 2.31; C -0.74 4.80 2.85; C 0.51 5.72 2.84; C 0.31 7.12 2.29; C 4.12 0.74 2.10; C 3.54 -0.60 2.12; C 2.16 -0.84 2.34; C 1.30 0.16 3.10; C 2.08 1.43 3.46; C 3.06 1.79 2.35"}}, {"copies": 5, "per_nm²": 2.9, "each_further_copy_eV": {"rev-vdW-DF2": 0.73, "r²SCAN+rVV10": 0.54, "optB88-vdW": 0.32, "RPBE": 1.24, "range": "0.92 eV, 130% of their mean size (0.41 eV without RPBE)", "signs": "agree"}, "mean_of_all_copies_eV": {"rev-vdW-DF2": -0.8, "r²SCAN+rVV10": -0.89, "optB88-vdW": -0.83, "RPBE": 0.58}, "in_rev-vdW-DF2": {"copies_by_their_bonds": {"C to 1 Ru (×2)": 5}, "bonds_to_the_slab_Å": {"C–Ru": "2.30 to 2.37"}, "to_the_nearest_other_copy_Å": "3.32 to 3.67", "mean_bader_charge_e": -0.16, "work_function_eV": 3.55, "largest_move_of_a_slab_atom_Å": 0.28, "structure_Å": "C 7.12 3.42 2.24; C 8.19 4.25 2.83; C 9.00 3.74 3.78; C 8.90 2.30 4.19; C 8.44 1.44 3.00; C 7.21 2.02 2.32; C 7.22 13.34 2.32; C 8.45 13.80 2.97; C 9.35 12.95 3.49; C 9.25 11.47 3.29; C 7.81 10.99 3.07; C 6.93 11.95 2.29; C -3.12 6.42 2.29; C -3.05 7.76 2.89; C -2.11 8.05 3.80; C -1.05 7.04 4.17; C -0.74 6.12 2.98; C -2.00 5.58 2.33; C 2.64 4.84 2.33; C 3.90 5.24 2.96; C 4.45 4.46 3.92; C 3.88 3.11 4.23; C 3.25 2.50 2.97; C 2.28 3.48 2.33; C 1.54 9.23 2.25; C 1.18 10.38 3.11; C 1.95 10.66 4.17; C 3.27 9.96 4.41; C 3.88 9.53 3.07; C 2.86 8.74 2.26"}}, {"copies": 7, "per_nm²": 4.1, "each_further_copy_eV": {"rev-vdW-DF2": 1.07, "r²SCAN+rVV10": 1.09, "optB88-vdW": 0.98, "RPBE": 3.07, "range": "2.09 eV, 135% of their mean size (0.11 eV without RPBE)", "signs": "agree"}, "mean_of_all_copies_eV": {"rev-vdW-DF2": -0.27, "r²SCAN+rVV10": -0.32, "optB88-vdW": -0.31, "RPBE": 1.29}, "in_rev-vdW-DF2": {"copies_by_their_bonds": {"C to 1 Ru (×2)": 7}, "bonds_to_the_slab_Å": {"C–Ru": "2.28 to 2.33"}, "to_the_nearest_other_copy_Å": "3.12", "mean_bader_charge_e": -0.17, "work_function_eV": 3.21, "largest_move_of_a_slab_atom_Å": 0.31, "structure_Å": "C 7.48 8.52 2.20; C 8.78 8.62 2.88; C 8.96 8.00 4.07; C 7.93 7.03 4.56; C 7.31 6.34 3.33; C 6.70 7.38 2.41; C 2.70 5.14 2.20; C 4.00 5.23 2.88; C 4.17 4.61 4.06; C 3.14 3.64 4.56; C 2.52 2.96 3.33; C 1.91 3.99 2.41; C 12.27 1.75 2.20; C 13.57 1.86 2.88; C 13.74 1.23 4.06; C 12.72 0.26 4.56; C 12.10 -0.42 3.33; C 11.49 0.61 2.41; C 2.70 10.21 2.20; C 4.00 10.31 2.89; C 4.18 9.70 4.07; C 3.15 8.72 4.56; C 2.53 8.03 3.33; C 1.92 9.07 2.41; C 12.27 6.83 2.20; C 13.57 6.93 2.88; C 13.75 6.31 4.06; C 12.72 5.33 4.56; C 12.10 4.65 3.33; C 11.48 5.69 2.41; C 7.48 3.44 2.20; C 8.78 3.55 2.88; C 8.96 2.92 4.06; C 7.93 1.95 4.56; C 7.31 1.27 3.33; C 6.70 2.30 2.41; C -2.09 11.90 2.20; C -0.79 12.01 2.89; C -0.61 11.39 4.07; C -1.64 10.41 4.56; C -2.26 9.73 3.33; C -2.87 10.76 2.41"}}], "denser_layers": "With 8 copies PET-MAD's relaxations left no such layer: two copies came within bonding distance (22 starts); a copy rose out of contact with the slab (10 starts). DFT didn't try that count. Beyond 4 in the cell further copies are unbound against chd(g) in every method, so those rows are forced packings. A real layer may saturate well before that.", "lower_structures": ["In rev-vdW-DF2, with 7 in the cell, a start in which a copy rose out of contact with the slab ended 2.20 eV a cell lower, so that layer is at best metastable."], "whether_the_methods_agree_on_further_copies": {"margin_eV": 0.05, "on_each_member's_sign": {"agree": 2, "disagree": 3, "too_close_to_tell": 1}, "on_each_pair's_order": {"agree": 15, "disagree": 0}}, "run_times": ["a search for a fragment's layers with the learned potential PET-MAD (238 atoms): 6,273 s on 16 vCPUs (AMD EPYC).", "anneals by molecular dynamics, and relaxations with a learned potential, and not DFT, 6 runs (126 to 210 atoms): 48 to 123 s each on one shared H100.", "relaxations with a learned potential, and not DFT, 6 runs (126 to 210 atoms): 2 to 6 s each on one shared H100.", "rev-vdW-DF2 relaxation of a slab in our DFT code, 22 runs (112 to 210 atoms): 51 to 1,385 s each on 16 vCPUs (AMD EPYC).", "rev-vdW-DF2 single point on a slab in our DFT code, with a search for lower electronic states, 6 runs (112 to 168 atoms): 32 to 631 s each on 16 vCPUs (AMD EPYC).", "r²SCAN+rVV10 single point on a slab in our DFT code, with a search for lower electronic states, 6 runs (112 to 182 atoms): 232 to 446 s each on 16 vCPUs (AMD EPYC).", "optB88-vdW single point on a slab in our DFT code, with a search for lower electronic states, 6 runs (112 to 182 atoms): 64 to 135 s each on 16 vCPUs (AMD EPYC).", "RPBE single point on a slab in our DFT code, with a search for lower electronic states, 6 runs (112 to 182 atoms): 51 to 134 s each on 16 vCPUs (AMD EPYC).", "a run of our DFT code that needed more memory (182 atoms): 507 s on 16 vCPUs (AMD EPYC).", "rev-vdW-DF2 single point on a slab in our DFT code, with a search for lower electronic states, 2 runs (182 to 210 atoms): 264 to 437 s each on 32 vCPUs (AMD EPYC).", "r²SCAN+rVV10 single point on a slab in our DFT code, with a search for lower electronic states (210 atoms): 187 s on 32 vCPUs (AMD EPYC).", "optB88-vdW single point on a slab in our DFT code, with a search for lower electronic states (210 atoms): 76 s on 32 vCPUs (AMD EPYC).", "RPBE single point on a slab in our DFT code, with a search for lower electronic states (210 atoms): 49 s on 32 vCPUs (AMD EPYC)."]}